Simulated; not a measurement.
{"formula": "BaPtF6", "space_group": "R-3m", "property": "effective masses", "method": {"name": "r²SCAN without spin–orbit coupling or phonons, as the bare bands' conductivity masses, averaged over each edge's carriers at 300 K", "program": "The DFT code and BoltzTraP2 26.3.1"}, "notes": ["A carrier's mass is the harmonic mean over directions.", "The distance to the next band is the least at one k-point, among the states within 0.1 eV of the edge.", "Spin–orbit coupling on its heavy atoms can change the masses markedly.", "Coordinates of k are in the reciprocal axes of the conventional cell.", "The remaining notes are on the crystal's structure and ground state.", "In our tests on compounds of Rh, Ir, Pd, Pt or Au with oxygen or a halogen, the gap in r²SCAN was typically 30 to 50% narrower than HSE06's, which may itself be too wide.", "With spin–orbit coupling a gap in r²SCAN is usually too narrow, so it needn't be nearer the real one than the gap without."], "caution": "Some of these results are doubtful; see the notes after them.", "values": {"electron_mass_mₑ": 2.6, "electron_masses_by_direction_mₑ": {"in the ab plane": 3.3, "along c": 1.9}, "electron_density_of_states_mass_mₑ": 8.7, "effective_density_of_conduction_states_at_300_K_per_cm3": 6.5e+20, "conduction_bottom_at": "Γ", "distance_to_the_next_conduction_band_eV": 0.0, "hole_mass_mₑ": 9.8, "hole_masses_by_direction_mₑ": {"in the ab plane": 8.1, "along c": 17}, "hole_density_of_states_mass_mₑ": 18, "effective_density_of_valence_states_at_300_K_per_cm3": 1.9e+21, "valence_top_at": "zone-boundary point k = (0.5, 0.5, 0)", "distance_to_the_next_valence_band_eV": 0.0}, "structure": {"cell": {"a": 7.488, "c": 7.263}, "sites": [["Ba", "3a", 0, 0, 0], ["Pt", "3b", 0, 0, 0.5], ["F", "18h", 0.117, 0.883, 0.6671]], "relaxed_in": "r²SCAN", "starting_structure": "a calculated one from the Open Quantum Materials Database"}, "ground_state": {"method": "r²SCAN", "program": "dft", "energy_above_hull_meV_per_atom": 5, "magnetic_order": "none"}, "notes_on_the_results": {"notes": ["Two bands meet at the conduction bottom.", "The remaining notes are on the crystal's structure and ground state.", "The crystal lies 5 meV per atom above another structure of this formula, one from OQMD in space group R-3."], "on_the_method": {"known_error": "We have no test on bands as narrow as its holes', whose masses depend strongly on the functional, and whose real carriers often hop as small polarons."}}, "run_times": {"this_property": ["r²SCAN single point with band energies (8 atoms, 100 k-points, bands at 72 k-points): 9 s on 4 vCPUs (AMD EPYC).", "r²SCAN single point with band energies, 4 runs (8 atoms, 100 k-points): from 9 s (bands at 256 k-points) to 11 s (bands at 290 k-points) on 16 vCPUs (AMD EPYC), summing to 39 s.", "BoltzTraP2, band interpolation and Boltzmann transport (8 atoms, 5 bands, 578 irreducible k-points): 12 s on 4 vCPUs (AMD EPYC).", "Together these used 12 vCPU-minutes."]}}